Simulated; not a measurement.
{"material": "PtZn on Ge(001)", "family": "metallic compounds on silicon and germanium", "design": {"semiconductor": "Ge", "face": "(001)", "contact": "PtZn"}, "name": "PtZn on Ge(001)", "semiconductor": "Ge", "semiconductor_face": "(001)", "contact": "PtZn", "contact_structure": "relaxed from COD 1522602", "contact_space_group": "P4/mmm", "spin": "none, so any magnetic order is left out", "terminating_element": null, "segregated_element": null, "method": "Periodic cells of alternating semiconductor and contact, each with two interfaces and its own orientation of the contact, which takes the strain. The learned potential PET-MAD chose each cell's endings and arrangement. Our DFT code then relaxed all but the semiconductor's middle in r²SCAN (PAW, 480 eV). A barrier joins r²SCAN's Fermi level to the bulk's HSE06 band edges through the electrostatic potential in that middle, with spin–orbit coupling in the valence edge. It and the interface energy are means of the cell's two interfaces. The interface energy is against the bulk semiconductor and the strained contact, whose strain energy is the learned potential's, at the chemical potentials given, which are in the middle of any range that is left free, and against the pure element for any added atoms. That with no reservoir has each cell at the potentials that favour it least, of those that the two crystals allow. A relaxation has settled once its forces are under 0.12 eV/Å and the next step promises under 0.03 eV, or once they are under 0.35 eV/Å and two steps have gained under 0.03 eV.", "check_against_measurements": {"summary": "This method failed its comparison with measurements on such contacts. Against published barriers of 12 compound contacts on Si and Ge, half of them sputtered nitrides and most with one reading, it was 0.30 eV off (root mean square). The difference between two contacts was 0.36 eV off, which is worse than the 0.26 eV of predicting none, and had the right sign in only 7 of 18 pairs that differ by 0.2 eV or more. Three of the nitrides, including the worst miss, had an amorphous layer at the interface, which the calculation lacks, but it fails without them too. SiGe and interface energies are unchecked. So these values are this method's, and aren't known to be a real contact's.", "properties": {}}, "known_limit": "In the comparison with measurements, six of the seven contacts on Ge whose electron barriers were calculated under 0.35 eV measure 0.49 to 0.60 eV. So a low calculated electron barrier on Ge, or a high one for holes, is probably not a real contact's.", "notes": ["every interface is clean and at 0 K; the search lets the outer 3 to 4 Å of each crystal mix, which for a reactive metal can take up most or all of the contact, as that may be only 11 Å thick", "the search is short and can miss the lowest arrangement, and the barriers have no image lowering or band bending", "the k-mesh is shifted to leave out the zone's centre, so states at a band's very edge aren't sampled; a negative barrier means that the Fermi level lies in the band, and its size is rough", "VASP supplied the band edges' small steps from the k-mesh to the true extrema, and the spin–orbit shift"], "caution": "Some of these results are doubtful; see the notes after them.", "electron_barrier_eV": 0.53, "hole_barrier_eV": 0.12, "hse06_band_gap_eV": 0.65, "interface_energy_J_per_m2": 0.8, "interface_energy_with_no_reservoir_J_per_m2": 1.32, "values_are": "means over the cells", "cells_without_a_result": 0, "barrier_standard_error_eV": 0.07, "barrier_standard_error_is": "from the 0.14 eV by which such a contact's cells usually scatter", "chemical_potentials_against_the_elements_eV": {"Ge": 0.0, "Pt": -0.63, "Zn": -0.63}, "cells": [{"contact_face": "(001)", "contact_strains_percent": [-0.6, -0.6], "area_angstrom2": 64.4, "formula": "Ge60Pt40Zn32", "electron_barrier_eV": 0.55, "hole_barrier_eV": 0.11, "interface_energy_J_per_m2": 0.62, "k_mesh": [4, 4, 1], "largest_force_eV_per_angstrom": 0.022, "relaxation_settled": true, "thickest_mixed_layer_angstrom": 0.0, "contact_atoms": 72, "contact_atoms_over_3.6_angstrom_from_the_semiconductors": 48, "structure_from_the_learned_potential": {"lattice_angstrom": [[8.027, 0.0, 0.0], [0.0, 8.027, 0.0], [-4.025, -4.011, 37.35]], "species": ["Zn", "Zn", "Zn", "Zn", "Zn", "Zn", "Zn", "Zn", "Pt", "Pt", "Pt", "Pt", "Pt", "Pt", "Pt", "Pt", "Ge", "Ge", "Ge", "Ge", "Ge", "Ge", "Ge", "Ge", "Ge", "Ge", "Ge", "Ge", "Ge", "Ge", "Ge", "Ge", "Ge", "Ge", "Ge", "Ge", "Ge", "Ge", "Ge", "Ge", "Ge", "Ge", "Ge", "Ge", "Ge", "Ge", "Ge", "Ge", "Ge", "Ge", "Ge", "Ge", "Ge", "Ge", "Ge", "Ge", "Ge", "Ge", "Ge", "Ge", "Ge", "Ge", "Ge", "Ge", "Ge", "Ge", "Ge", "Ge", "Ge", "Ge", "Ge", "Ge", "Ge", "Ge", "Ge", "Ge", "Pt", "Pt", "Pt", "Pt", "Pt", "Pt", "Pt", "Pt", "Zn", "Zn", "Zn", "Zn", "Zn", "Zn", "Zn", "Zn", "Pt", "Pt", "Pt", "Pt", "Pt", "Pt", "Pt", "Pt", "Zn", "Zn", "Zn", "Zn", "Zn", "Zn", "Zn", "Zn", "Pt", "Pt", "Pt", "Pt", "Pt", "Pt", "Pt", "Pt", "Zn", "Zn", "Zn", "Zn", "Zn", "Zn", "Zn", "Zn", "Pt", "Pt", "Pt", "Pt", "Pt", "Pt", "Pt", "Pt"], "cartesian_positions_angstrom": [[6.026, 2.008, -13.467], [2.012, 6.021, -13.467], [6.026, 6.021, -13.467], [2.012, 2.008, -13.467], [8.032, 8.028, -13.409], [4.019, 8.028, -13.409], [8.032, 4.015, -13.409], [4.019, 4.015, -13.409], [2.014, 8.028, -11.714], [6.028, 8.028, -11.713], [2.014, 4.014, -11.712], [6.028, 4.014, -11.712], [4.019, 2.006, -11.6], [8.032, 2.006, -11.6], [8.032, 6.02, -11.6], [4.019, 6.02, -11.6], [6.025, 2.01, -10.074], [6.025, 6.024, -10.074], [2.012, 6.024, -10.074], [2.012, 2.01, -10.074], [6.025, 4.017, -8.55], [2.012, 4.017, -8.551], [6.024, 8.03, -8.55], [2.011, 8.03, -8.55], [4.016, 0.004, -7.122], [8.032, 4.017, -7.122], [8.031, 8.03, -7.122], [4.017, 4.016, -7.123], [4.014, 6.023, -5.688], [4.014, 2.01, -5.687], [0.0, 6.024, -5.688], [0.0, 2.01, -5.688], [6.02, 2.007, -4.257], [6.02, 6.02, -4.257], [2.007, 2.007, -4.257], [2.007, 6.02, -4.257], [6.02, 4.013, -2.838], [6.02, 8.027, -2.838], [2.007, 4.013, -2.838], [2.007, 8.027, -2.838], [0.0, 0.0, -1.419], [0.0, 4.013, -1.419], [4.013, 0.0, -1.419], [4.013, 4.013, -1.419], [0.0, 2.007, 0.0], [0.0, 6.02, 0.0], [4.013, 2.007, 0.0], [4.013, 6.02, 0.0], [2.007, 6.02, 1.419], [2.007, 2.007, 1.419], [6.02, 6.02, 1.419], [6.02, 2.007, 1.419], [2.007, 8.027, 2.838], [2.007, 4.013, 2.838], [6.02, 8.027, 2.838], [6.02, 4.013, 2.838], [4.013, 4.013, 4.257], [4.013, 0.0, 4.257], [8.027, 4.013, 4.257], [8.027, 0.0, 4.257], [4.01, 6.019, 5.688], [4.01, 2.006, 5.689], [8.023, 6.019, 5.688], [8.023, 2.006, 5.688], [6.015, 2.002, 7.121], [2.002, 2.002, 7.121], [6.015, 6.015, 7.122], [2.002, 6.015, 7.122], [6.012, 4.007, 8.549], [1.999, 8.02, 8.549], [6.012, 8.02, 8.549], [1.999, 4.007, 8.549], [8.015, 8.023, 10.073], [4.002, 4.01, 10.073], [4.002, 8.023, 10.073], [8.015, 4.01, 10.073], [3.999, 2.004, 11.595], [8.012, 2.004, 11.595], [8.012, 6.017, 11.595], [3.999, 6.017, 11.595], [1.993, 4.012, 11.709], [6.006, 8.025, 11.709], [1.993, 8.025, 11.709], [6.007, 4.012, 11.709], [1.993, 2.007, 13.407], [1.993, 6.02, 13.407], [6.007, 2.006, 13.407], [6.007, 6.02, 13.407], [4.0, 4.013, 13.465], [8.014, -0.0, 13.465], [8.014, 4.013, 13.465], [4.001, -0.0, 13.465], [4.003, 6.019, 15.169], [1.996, 4.012, 15.183], [4.003, 2.006, 15.169], [1.996, 8.026, 15.183], [8.016, 6.019, 15.169], [6.01, 4.012, 15.183], [8.016, 2.006, 15.169], [6.01, 8.026, 15.183], [6.01, 6.021, 16.924], [4.003, 4.014, 16.929], [6.01, 2.007, 16.924], [4.003, 0.001, 16.929], [1.997, 6.021, 16.924], [8.016, 4.014, 16.929], [1.997, 2.007, 16.924], [8.017, 0.001, 16.929], [4.005, 6.02, 18.673], [1.999, 4.014, 18.673], [4.005, 2.007, 18.673], [1.999, 8.027, 18.673], [8.019, 6.02, 18.673], [6.012, 4.014, 18.673], [8.019, 2.007, 18.673], [6.012, 8.027, 18.673], [6.012, 6.022, 20.421], [4.006, 4.016, 20.426], [6.012, 2.009, 20.421], [4.006, 0.002, 20.426], [1.999, 6.022, 20.421], [8.019, 4.016, 20.426], [1.999, 2.009, 20.421], [8.019, 0.002, 20.426], [4.008, 6.022, 22.177], [2.001, 4.015, 22.164], [4.008, 2.008, 22.177], [2.001, 8.028, 22.163], [8.021, 6.022, 22.177], [6.014, 4.015, 22.164], [8.021, 2.008, 22.177], [6.014, 8.028, 22.163]]}, "structure_relaxed_in_r2scan": {"lattice_angstrom": [[8.027, 0.0, 0.0], [0.0, 8.027, 0.0], [-4.028, -4.009, 37.336]], "species": ["Zn", "Zn", "Zn", "Zn", "Zn", "Zn", "Zn", "Zn", "Pt", "Pt", "Pt", "Pt", "Pt", "Pt", "Pt", "Pt", "Ge", "Ge", "Ge", "Ge", "Ge", "Ge", "Ge", "Ge", "Ge", "Ge", "Ge", "Ge", "Ge", "Ge", "Ge", "Ge", "Ge", "Ge", "Ge", "Ge", "Ge", "Ge", "Ge", "Ge", "Ge", "Ge", "Ge", "Ge", "Ge", "Ge", "Ge", "Ge", "Ge", "Ge", "Ge", "Ge", "Ge", "Ge", "Ge", "Ge", "Ge", "Ge", "Ge", "Ge", "Ge", "Ge", "Ge", "Ge", "Ge", "Ge", "Ge", "Ge", "Ge", "Ge", "Ge", "Ge", "Ge", "Ge", "Ge", "Ge", "Pt", "Pt", "Pt", "Pt", "Pt", "Pt", "Pt", "Pt", "Zn", "Zn", "Zn", "Zn", "Zn", "Zn", "Zn", "Zn", "Pt", "Pt", "Pt", "Pt", "Pt", "Pt", "Pt", "Pt", "Zn", "Zn", "Zn", "Zn", "Zn", "Zn", "Zn", "Zn", "Pt", "Pt", "Pt", "Pt", "Pt", "Pt", "Pt", "Pt", "Zn", "Zn", "Zn", "Zn", "Zn", "Zn", "Zn", "Zn", "Pt", "Pt", "Pt", "Pt", "Pt", "Pt", "Pt", "Pt"], "cartesian_positions_angstrom": [[6.024, 2.004, -13.457], [2.011, 6.017, -13.457], [6.024, 6.017, -13.457], [2.011, 2.004, -13.457], [8.032, 8.024, -13.386], [4.019, 8.024, -13.386], [8.032, 4.011, -13.385], [4.019, 4.011, -13.385], [2.013, 8.023, -11.683], [6.026, 8.023, -11.683], [2.013, 4.01, -11.682], [6.026, 4.01, -11.682], [4.019, 2.003, -11.598], [8.032, 2.003, -11.597], [8.032, 6.016, -11.598], [4.019, 6.016, -11.597], [6.026, 2.005, -10.074], [6.026, 6.019, -10.074], [2.013, 6.019, -10.074], [2.013, 2.005, -10.074], [6.023, 4.012, -8.56], [2.01, 4.012, -8.561], [6.023, 8.025, -8.56], [2.01, 8.025, -8.561], [4.016, 0.0, -7.126], [8.03, 4.013, -7.126], [8.03, 8.027, -7.126], [4.016, 4.013, -7.126], [4.013, 6.02, -5.692], [4.013, 2.007, -5.691], [-0.0, 6.021, -5.692], [-0.0, 2.007, -5.691], [6.02, 2.007, -4.257], [6.02, 6.02, -4.257], [2.007, 2.007, -4.257], [2.007, 6.02, -4.257], [6.02, 4.013, -2.838], [6.02, 8.027, -2.838], [2.007, 4.013, -2.838], [2.007, 8.027, -2.838], [0.0, 0.0, -1.419], [0.0, 4.013, -1.419], [4.013, 0.0, -1.419], [4.013, 4.013, -1.419], [0.0, 2.007, 0.0], [0.0, 6.02, 0.0], [4.013, 2.007, 0.0], [4.013, 6.02, 0.0], [2.007, 6.02, 1.419], [2.007, 2.007, 1.419], [6.02, 6.02, 1.419], [6.02, 2.007, 1.419], [2.007, 8.027, 2.838], [2.007, 4.013, 2.838], [6.02, 8.027, 2.838], [6.02, 4.013, 2.838], [4.013, 4.013, 4.257], [4.013, 0.0, 4.257], [8.027, 4.013, 4.257], [8.027, 0.0, 4.257], [4.009, 6.02, 5.692], [4.009, 2.007, 5.692], [8.022, 6.02, 5.692], [8.022, 2.007, 5.692], [6.015, 2.005, 7.125], [2.002, 2.005, 7.125], [6.015, 6.018, 7.125], [2.002, 6.018, 7.125], [6.011, 4.012, 8.559], [1.998, 8.025, 8.56], [6.011, 8.025, 8.56], [1.998, 4.012, 8.56], [8.017, 8.024, 10.074], [4.003, 4.011, 10.074], [4.003, 8.024, 10.074], [8.016, 4.011, 10.074], [4.003, 2.005, 11.597], [8.017, 2.005, 11.597], [8.017, 6.018, 11.597], [4.003, 6.018, 11.597], [1.996, 4.012, 11.682], [6.01, 8.025, 11.682], [1.996, 8.025, 11.682], [6.01, 4.012, 11.682], [1.995, 2.006, 13.386], [1.995, 6.019, 13.386], [6.009, 2.006, 13.386], [6.009, 6.019, 13.386], [4.003, 4.013, 13.458], [8.016, 0.0, 13.458], [8.016, 4.013, 13.458], [4.003, 0.0, 13.458], [4.002, 6.02, 15.163], [1.996, 4.013, 15.174], [4.002, 2.007, 15.163], [1.996, 8.026, 15.174], [8.016, 6.02, 15.163], [6.009, 4.013, 15.174], [8.016, 2.007, 15.163], [6.009, 8.026, 15.174], [6.01, 6.02, 16.922], [4.003, 4.013, 16.919], [6.01, 2.007, 16.922], [4.002, 0.0, 16.919], [1.996, 6.02, 16.922], [8.016, 4.013, 16.919], [1.996, 2.007, 16.922], [8.016, 0.0, 16.919], [4.004, 6.02, 18.669], [1.996, 4.014, 18.669], [4.004, 2.007, 18.669], [1.996, 8.028, 18.669], [8.017, 6.02, 18.669], [6.01, 4.014, 18.669], [8.017, 2.007, 18.669], [6.01, 8.028, 18.669], [6.01, 6.021, 20.42], [4.003, 4.014, 20.416], [6.01, 2.008, 20.42], [4.003, 0.001, 20.416], [1.997, 6.021, 20.42], [8.017, 4.014, 20.416], [1.997, 2.008, 20.42], [8.017, 0.001, 20.416], [4.003, 6.022, 22.174], [1.997, 4.014, 22.164], [4.003, 2.008, 22.174], [1.997, 8.028, 22.164], [8.017, 6.021, 22.174], [6.01, 4.014, 22.164], [8.017, 2.008, 22.174], [6.01, 8.028, 22.164]]}}, {"contact_face": "(111)", "contact_strains_percent": [-0.1, -0.6], "area_angstrom2": 64.4, "formula": "Ge58Pt32Zn28", "electron_barrier_eV": 0.5, "hole_barrier_eV": 0.15, "interface_energy_J_per_m2": 0.7, "rough_electron_barriers_at_the_semiconductors_upper_and_lower_faces_from_the_field_in_its_middle_eV": [0.32, 0.68], "k_mesh": [4, 4, 1], "largest_force_eV_per_angstrom": 0.042, "relaxation_settled": true, "thickest_mixed_layer_angstrom": 0.0, "contact_atoms": 60, "contact_atoms_over_3.6_angstrom_from_the_semiconductors": 36, "structure_from_the_learned_potential": {"lattice_angstrom": [[8.027, 0.0, 0.0], [0.0, 8.027, 0.0], [3.777, 2.999, 33.774]], "species": ["Zn", "Zn", "Zn", "Zn", "Pt", "Pt", "Pt", "Pt", "Zn", "Zn", "Zn", "Zn", "Pt", "Pt", "Pt", "Pt", "Ge", "Ge", "Ge", "Ge", "Ge", "Ge", "Ge", "Ge", "Ge", "Ge", "Ge", "Ge", "Ge", "Ge", "Ge", "Ge", "Ge", "Ge", "Ge", "Ge", "Ge", "Ge", "Ge", "Ge", "Ge", "Ge", "Ge", "Ge", "Ge", "Ge", "Ge", "Ge", "Ge", "Ge", "Ge", "Ge", "Ge", "Ge", "Ge", "Ge", "Ge", "Ge", "Ge", "Ge", "Ge", "Ge", "Ge", "Ge", "Ge", "Ge", "Ge", "Ge", "Ge", "Ge", "Ge", "Ge", "Ge", "Ge", "Pt", "Pt", "Pt", "Pt", "Zn", "Zn", "Zn", "Zn", "Pt", "Pt", "Pt", "Pt", "Zn", "Zn", "Zn", "Zn", "Pt", "Pt", "Pt", "Pt", "Zn", "Zn", "Zn", "Zn", "Pt", "Pt", "Pt", "Pt", "Zn", "Zn", "Zn", "Zn", "Pt", "Pt", "Pt", "Pt", "Zn", "Zn", "Zn", "Zn", "Pt", "Pt", "Pt", "Pt"], "cartesian_positions_angstrom": [[6.751, 4.022, -13.247], [6.751, 8.036, -13.247], [2.669, 6.029, -13.148], [2.669, 2.016, -13.148], [5.218, 6.027, -12.431], [5.216, 2.014, -12.43], [1.163, 8.032, -12.157], [1.162, 4.019, -12.157], [3.661, 4.022, -11.534], [3.66, 8.035, -11.534], [7.844, 2.013, -11.182], [7.843, 6.027, -11.182], [6.182, 4.018, -10.739], [6.181, 8.032, -10.738], [2.331, 6.028, -10.311], [2.331, 2.014, -10.311], [4.9, 6.025, -9.795], [4.9, 2.012, -9.795], [2.072, 4.021, -8.822], [2.072, 8.034, -8.822], [5.986, 4.015, -8.313], [5.986, 0.001, -8.312], [0.129, 4.017, -7.18], [0.129, 0.004, -7.18], [3.888, 4.019, -7.073], [3.888, 0.006, -7.073], [3.992, 6.026, -5.663], [3.992, 2.012, -5.663], [0.027, 6.024, -5.72], [0.027, 2.01, -5.72], [6.02, 2.007, -4.257], [6.02, 6.02, -4.257], [2.007, 2.007, -4.257], [2.007, 6.02, -4.257], [6.02, 4.013, -2.838], [6.02, 8.027, -2.838], [2.007, 4.013, -2.838], [2.007, 8.027, -2.838], [0.0, 0.0, -1.419], [0.0, 4.013, -1.419], [4.013, 0.0, -1.419], [4.013, 4.013, -1.419], [0.0, 2.007, 0.0], [0.0, 6.02, 0.0], [4.013, 2.007, 0.0], [4.013, 6.02, 0.0], [2.007, 6.02, 1.419], [2.007, 2.007, 1.419], [6.02, 6.02, 1.419], [6.02, 2.007, 1.419], [2.007, 8.027, 2.838], [2.007, 4.013, 2.838], [6.02, 8.027, 2.838], [6.02, 4.013, 2.838], [4.013, 4.013, 4.257], [4.013, 0.0, 4.257], [8.027, 4.013, 4.257], [8.027, 0.0, 4.257], [4.015, 6.022, 5.697], [4.016, 2.008, 5.697], [8.028, 6.017, 5.695], [8.028, 2.004, 5.695], [6.02, 1.666, 7.117], [2.005, 2.342, 7.115], [2.005, 6.355, 7.116], [6.02, 5.68, 7.118], [5.94, 3.56, 8.59], [1.92, 4.462, 8.589], [1.92, 0.45, 8.589], [5.94, 7.574, 8.591], [4.009, 7.014, 10.02], [4.01, 3.001, 10.02], [8.026, 1.021, 10.031], [8.026, 5.034, 10.031], [6.897, 7.037, 10.868], [6.896, 3.024, 10.868], [2.884, 5.012, 10.863], [2.884, 0.999, 10.863], [5.404, 0.992, 11.852], [5.405, 5.006, 11.852], [1.389, 3.024, 11.847], [1.389, 7.037, 11.846], [3.945, 2.99, 12.632], [3.945, 7.004, 12.632], [7.949, 5.036, 12.645], [7.949, 1.023, 12.645], [6.416, 7.028, 13.591], [6.416, 3.015, 13.591], [2.408, 1.0, 13.562], [2.408, 5.013, 13.562], [4.889, 0.998, 14.463], [0.878, 3.014, 14.454], [4.889, 5.011, 14.463], [0.878, 7.027, 14.454], [3.408, 7.022, 15.308], [7.412, 1.005, 15.33], [3.408, 3.009, 15.308], [7.411, 5.018, 15.33], [5.91, 3.007, 16.214], [1.928, 5.017, 16.176], [5.91, 7.021, 16.214], [1.928, 1.003, 16.176], [4.435, 1.002, 17.11], [0.416, 3.01, 17.061], [4.435, 5.016, 17.11], [0.416, 7.024, 17.061], [6.934, 5.015, 17.961], [2.963, 7.022, 17.945], [6.934, 1.001, 17.961], [2.963, 3.008, 17.945], [5.45, 3.009, 18.897], [1.456, 5.016, 18.769], [5.45, 7.022, 18.897], [1.456, 1.003, 18.769], [7.979, 7.021, 19.654], [3.973, 1.0, 19.768], [7.979, 3.008, 19.654], [3.974, 5.014, 19.767]]}, "structure_relaxed_in_r2scan": {"lattice_angstrom": [[8.027, 0.0, 0.0], [0.0, 8.027, 0.0], [3.729, 3.009, 33.775]], "species": ["Zn", "Zn", "Zn", "Zn", "Pt", "Pt", "Pt", "Pt", "Zn", "Zn", "Zn", "Zn", "Pt", "Pt", "Pt", "Pt", "Ge", "Ge", "Ge", "Ge", "Ge", "Ge", "Ge", "Ge", "Ge", "Ge", "Ge", "Ge", "Ge", "Ge", "Ge", "Ge", "Ge", "Ge", "Ge", "Ge", "Ge", "Ge", "Ge", "Ge", "Ge", "Ge", "Ge", "Ge", "Ge", "Ge", "Ge", "Ge", "Ge", "Ge", "Ge", "Ge", "Ge", "Ge", "Ge", "Ge", "Ge", "Ge", "Ge", "Ge", "Ge", "Ge", "Ge", "Ge", "Ge", "Ge", "Ge", "Ge", "Ge", "Ge", "Ge", "Ge", "Ge", "Ge", "Pt", "Pt", "Pt", "Pt", "Zn", "Zn", "Zn", "Zn", "Pt", "Pt", "Pt", "Pt", "Zn", "Zn", "Zn", "Zn", "Pt", "Pt", "Pt", "Pt", "Zn", "Zn", "Zn", "Zn", "Pt", "Pt", "Pt", "Pt", "Zn", "Zn", "Zn", "Zn", "Pt", "Pt", "Pt", "Pt", "Zn", "Zn", "Zn", "Zn", "Pt", "Pt", "Pt", "Pt"], "cartesian_positions_angstrom": [[6.751, 4.014, -13.254], [6.751, 8.027, -13.254], [2.677, 6.02, -13.159], [2.677, 2.007, -13.159], [5.207, 6.019, -12.468], [5.207, 2.006, -12.468], [1.17, 8.027, -12.173], [1.171, 4.013, -12.173], [3.657, 4.016, -11.564], [3.657, 8.029, -11.564], [7.825, 2.005, -11.207], [7.825, 6.018, -11.207], [6.135, 4.009, -10.764], [6.135, 8.023, -10.764], [2.295, 6.02, -10.337], [2.295, 2.007, -10.337], [4.935, 6.021, -9.788], [4.935, 2.008, -9.788], [2.065, 4.013, -8.843], [2.065, 8.026, -8.843], [5.975, 4.033, -8.31], [5.975, 0.019, -8.31], [0.136, 4.023, -7.179], [0.136, 0.01, -7.179], [3.865, 4.011, -7.071], [3.865, -0.002, -7.071], [3.989, 6.018, -5.662], [3.989, 2.005, -5.662], [0.033, 6.028, -5.718], [0.033, 2.015, -5.718], [6.02, 2.007, -4.257], [6.02, 6.02, -4.257], [2.007, 2.007, -4.257], [2.007, 6.02, -4.257], [6.02, 4.013, -2.838], [6.02, 8.027, -2.838], [2.007, 4.013, -2.838], [2.007, 8.027, -2.838], [0.0, 0.0, -1.419], [0.0, 4.013, -1.419], [4.013, 0.0, -1.419], [4.013, 4.013, -1.419], [0.0, 2.007, 0.0], [0.0, 6.02, 0.0], [4.013, 2.007, 0.0], [4.013, 6.02, 0.0], [2.007, 6.02, 1.419], [2.007, 2.007, 1.419], [6.02, 6.02, 1.419], [6.02, 2.007, 1.419], [2.007, 8.027, 2.838], [2.007, 4.013, 2.838], [6.02, 8.027, 2.838], [6.02, 4.013, 2.838], [4.013, 4.013, 4.257], [4.013, 0.0, 4.257], [8.027, 4.013, 4.257], [8.027, 0.0, 4.257], [4.02, 6.025, 5.699], [4.02, 2.011, 5.699], [8.035, 6.015, 5.696], [8.035, 2.002, 5.696], [6.026, 1.694, 7.133], [2.007, 2.32, 7.136], [2.007, 6.334, 7.136], [6.026, 5.708, 7.133], [5.941, 3.595, 8.606], [1.916, 4.434, 8.609], [1.916, 0.421, 8.609], [5.941, 7.608, 8.606], [4.051, 6.999, 10.042], [4.051, 2.986, 10.042], [8.052, 1.03, 10.047], [8.052, 5.043, 10.047], [6.886, 7.037, 10.888], [6.886, 3.023, 10.888], [2.878, 5.004, 10.872], [2.878, 0.99, 10.872], [5.416, 0.989, 11.85], [5.416, 5.002, 11.85], [1.401, 3.022, 11.83], [1.401, 7.036, 11.83], [3.983, 2.985, 12.64], [3.983, 6.998, 12.64], [7.988, 5.039, 12.652], [7.988, 1.026, 12.652], [6.447, 7.03, 13.579], [6.447, 3.016, 13.579], [2.442, 0.996, 13.545], [2.442, 5.01, 13.545], [4.912, 1.0, 14.471], [0.908, 3.014, 14.448], [4.912, 5.013, 14.471], [0.908, 7.028, 14.448], [3.418, 7.017, 15.294], [7.422, 1.01, 15.31], [3.418, 3.004, 15.294], [7.422, 5.024, 15.31], [5.908, 3.013, 16.212], [1.925, 5.014, 16.172], [5.908, 7.026, 16.212], [1.925, 1.0, 16.172], [4.425, 1.006, 17.102], [0.405, 3.008, 17.043], [4.425, 5.019, 17.102], [0.405, 7.021, 17.043], [6.915, 5.015, 17.943], [2.948, 7.026, 17.944], [6.915, 1.001, 17.943], [2.948, 3.012, 17.944], [5.42, 3.009, 18.887], [1.436, 5.017, 18.753], [5.42, 7.022, 18.887], [1.436, 1.004, 18.752], [7.934, 7.021, 19.621], [3.937, 1.003, 19.772], [7.934, 3.008, 19.621], [3.937, 5.016, 19.772]]}}, {"contact_face": "(001)", "contact_strains_percent": [-0.6, -0.6], "area_angstrom2": 80.5, "formula": "Ge82Pt50Zn40", "electron_barrier_eV": 0.63, "hole_barrier_eV": 0.02, "interface_energy_J_per_m2": 0.9, "rough_electron_barriers_at_the_semiconductors_upper_and_lower_faces_from_the_field_in_its_middle_eV": [0.7, 0.56], "k_mesh": [4, 4, 1], "largest_force_eV_per_angstrom": 0.044, "relaxation_settled": true, "thickest_mixed_layer_angstrom": 0.0, "contact_atoms": 90, "contact_atoms_over_3.6_angstrom_from_the_semiconductors": 63, "structure_from_the_learned_potential": {"lattice_angstrom": [[4.013, 8.027, 0.0], [-8.027, 4.013, 0.0], [-2.462, 4.927, 39.502]], "species": ["Zn", "Zn", "Zn", "Zn", "Zn", "Zn", "Zn", "Zn", "Zn", "Zn", "Pt", "Pt", "Pt", "Pt", "Pt", "Pt", "Pt", "Pt", "Pt", "Pt", "Ge", "Ge", "Ge", "Ge", "Ge", "Ge", "Ge", "Ge", "Ge", "Ge", "Ge", "Ge", "Ge", "Ge", "Ge", "Ge", "Ge", "Ge", "Ge", "Ge", "Ge", "Ge", "Ge", "Ge", "Ge", "Ge", "Ge", "Ge", "Ge", "Ge", "Ge", "Ge", "Ge", "Ge", "Ge", "Ge", "Ge", "Ge", "Ge", "Ge", "Ge", "Ge", "Ge", "Ge", "Ge", "Ge", "Ge", "Ge", "Ge", "Ge", "Ge", "Ge", "Ge", "Ge", "Ge", "Ge", "Ge", "Ge", "Ge", "Ge", "Ge", "Ge", "Ge", "Ge", "Ge", "Ge", "Ge", "Ge", "Ge", "Ge", "Ge", "Ge", "Ge", "Ge", "Ge", "Ge", "Ge", "Ge", "Ge", "Ge", "Ge", "Ge", "Pt", "Pt", "Pt", "Pt", "Pt", "Pt", "Pt", "Pt", "Pt", "Pt", "Zn", "Zn", "Zn", "Zn", "Zn", "Zn", "Zn", "Zn", "Zn", "Zn", "Pt", "Pt", "Pt", "Pt", "Pt", "Pt", "Pt", "Pt", "Pt", "Pt", "Zn", "Zn", "Zn", "Zn", "Zn", "Zn", "Zn", "Zn", "Zn", "Zn", "Pt", "Pt", "Pt", "Pt", "Pt", "Pt", "Pt", "Pt", "Pt", "Pt", "Zn", "Zn", "Zn", "Zn", "Zn", "Zn", "Zn", "Zn", "Zn", "Zn", "Pt", "Pt", "Pt", "Pt", "Pt", "Pt", "Pt", "Pt", "Pt", "Pt"], "cartesian_positions_angstrom": [[-1.191, 7.658, -15.418], [1.21, 4.4, -15.417], [-3.579, 10.878, -15.378], [-4.43, 5.193, -15.373], [-4.004, 8.035, -15.374], [1.663, 7.31, -15.304], [-1.646, 4.749, -15.302], [0.771, 1.616, -15.265], [-4.769, 2.414, -15.267], [-1.999, 2.016, -15.201], [0.009, 6.026, -13.758], [-5.17, 9.676, -13.645], [-2.836, 6.392, -13.639], [-2.407, 9.178, -13.621], [-5.601, 6.888, -13.618], [-6.01, 4.019, -13.555], [0.415, 8.797, -13.429], [-0.396, 3.254, -13.428], [-0.77, 0.428, -13.331], [-3.222, 3.599, -13.333], [1.247, 4.672, -12.103], [-1.221, 7.385, -12.103], [-3.542, 10.708, -12.034], [-4.464, 5.356, -12.031], [-3.858, 2.154, -11.416], [-0.132, 1.877, -11.413], [-6.014, 5.932, -10.087], [-1.988, 10.134, -10.088], [-1.998, 2.014, -9.869], [1.265, 5.892, -9.848], [-1.255, 6.158, -9.853], [-1.967, 4.087, -8.562], [1.976, 7.967, -8.562], [-1.947, 8.13, -8.556], [-6.066, 7.935, -8.552], [-6.014, 4.019, -8.554], [-4.007, 8.03, -7.176], [4.006, 7.98, -7.141], [-3.998, 4.065, -7.139], [-0.007, 3.948, -7.063], [0.016, 8.099, -7.062], [0.016, 10.103, -5.666], [-4.009, 6.052, -5.697], [-4.015, 10.008, -5.697], [-0.014, 1.944, -5.668], [0.001, 6.023, -5.69], [2.007, 6.02, -4.257], [-2.007, 2.007, -4.257], [-2.007, 6.02, -4.257], [-2.007, 10.033, -4.257], [-6.02, 6.02, -4.257], [2.007, 8.027, -2.838], [-2.007, 4.013, -2.838], [-2.007, 8.027, -2.838], [-6.02, 4.013, -2.838], [-6.02, 8.027, -2.838], [-4.013, 8.027, -1.419], [0.0, 0.0, -1.419], [0.0, 4.013, -1.419], [0.0, 8.027, -1.419], [-4.013, 4.013, -1.419], [-4.013, 10.033, 0.0], [0.0, 2.007, 0.0], [0.0, 6.02, 0.0], [0.0, 10.033, 0.0], [-4.013, 6.02, 0.0], [-2.007, 6.02, 1.419], [-2.007, 10.033, 1.419], [-6.02, 6.02, 1.419], [2.007, 6.02, 1.419], [-2.007, 2.007, 1.419], [-2.007, 8.027, 2.838], [-6.02, 4.013, 2.838], [-6.02, 8.027, 2.838], [2.007, 8.027, 2.838], [-2.007, 4.013, 2.838], [0.0, 4.013, 4.257], [0.0, 8.027, 4.257], [-4.013, 4.013, 4.257], [-4.013, 8.027, 4.257], [0.0, 0.0, 4.257], [0.037, 6.03, 5.718], [-0.071, 10.02, 5.697], [-3.968, 6.03, 5.69], [-4.058, 10.032, 5.694], [0.006, 2.001, 5.638], [-2.012, 1.955, 7.014], [-6.018, 5.989, 7.056], [-1.96, 6.127, 7.155], [-2.106, 10.005, 7.172], [2.025, 6.011, 7.228], [-2.031, 3.993, 8.344], [-6.04, 4.036, 8.551], [-6.057, 7.883, 8.617], [2.115, 8.105, 8.654], [-2.138, 8.073, 8.744], [-3.946, 3.956, 9.838], [-0.196, 3.66, 9.897], [-0.014, 8.751, 9.923], [-4.203, 7.308, 10.26], [-7.854, 4.335, 10.266], [1.118, 6.174, 10.589], [-3.331, 5.386, 11.719], [-0.808, 2.11, 11.73], [-3.728, 2.468, 11.744], [-6.073, 5.765, 11.897], [-2.502, 10.977, 11.961], [-5.611, 8.542, 12.007], [-0.51, 4.919, 12.002], [2.769, 7.336, 12.067], [-2.816, 8.186, 12.072], [-0.087, 7.734, 12.154], [-2.146, 3.692, 13.592], [-4.861, 4.152, 13.615], [0.748, 3.292, 13.668], [1.593, 9.03, 13.663], [-4.467, 6.907, 13.729], [-4.035, 9.76, 13.748], [-7.628, 4.575, 13.722], [-1.741, 6.491, 13.72], [-1.263, 9.447, 13.739], [1.166, 6.098, 13.794], [-5.668, 8.53, 15.467], [-6.068, 5.733, 15.473], [-2.446, 10.977, 15.491], [-2.856, 8.146, 15.472], [-0.482, 4.906, 15.396], [-0.855, 2.14, 15.423], [2.769, 7.365, 15.436], [-3.281, 5.312, 15.437], [-3.655, 2.547, 15.421], [-0.055, 7.76, 15.385], [-4.068, 9.764, 17.191], [-4.456, 6.935, 17.202], [-4.856, 4.127, 17.215], [-1.235, 9.349, 17.191], [1.135, 6.151, 17.161], [0.736, 3.336, 17.192], [-7.691, 4.549, 17.205], [-1.64, 6.532, 17.17], [-2.056, 3.725, 17.2], [1.545, 8.954, 17.179], [-5.67, 8.554, 18.919], [-6.071, 5.739, 18.937], [-2.458, 10.954, 18.946], [-2.853, 8.148, 18.924], [-0.449, 4.94, 18.933], [-0.856, 2.125, 18.952], [2.755, 7.344, 18.936], [-3.255, 5.337, 18.937], [-3.66, 2.523, 18.956], [-0.048, 7.743, 18.934], [-4.06, 9.742, 20.688], [-4.462, 6.95, 20.668], [-4.869, 4.143, 20.694], [-1.265, 9.348, 20.693], [1.161, 6.129, 20.678], [0.763, 3.336, 20.678], [-7.665, 4.53, 20.692], [-1.658, 6.546, 20.68], [-2.057, 3.747, 20.683], [1.555, 8.943, 20.696], [-5.668, 8.523, 22.446], [-6.042, 5.761, 22.451], [-2.455, 10.954, 22.45], [-2.88, 8.124, 22.456], [-0.446, 4.936, 22.434], [-0.835, 2.136, 22.409], [2.758, 7.32, 22.431], [-3.253, 5.362, 22.443], [-3.653, 2.548, 22.428], [-0.06, 7.732, 22.416]]}, "structure_relaxed_in_r2scan": {"lattice_angstrom": [[4.013, 8.027, 0.0], [-8.027, 4.013, 0.0], [-2.465, 4.935, 39.457]], "species": ["Zn", "Zn", "Zn", "Zn", "Zn", "Zn", "Zn", "Zn", "Zn", "Zn", "Pt", "Pt", "Pt", "Pt", "Pt", "Pt", "Pt", "Pt", "Pt", "Pt", "Ge", "Ge", "Ge", "Ge", "Ge", "Ge", "Ge", "Ge", "Ge", "Ge", "Ge", "Ge", "Ge", "Ge", "Ge", "Ge", "Ge", "Ge", "Ge", "Ge", "Ge", "Ge", "Ge", "Ge", "Ge", "Ge", "Ge", "Ge", "Ge", "Ge", "Ge", "Ge", "Ge", "Ge", "Ge", "Ge", "Ge", "Ge", "Ge", "Ge", "Ge", "Ge", "Ge", "Ge", "Ge", "Ge", "Ge", "Ge", "Ge", "Ge", "Ge", "Ge", "Ge", "Ge", "Ge", "Ge", "Ge", "Ge", "Ge", "Ge", "Ge", "Ge", "Ge", "Ge", "Ge", "Ge", "Ge", "Ge", "Ge", "Ge", "Ge", "Ge", "Ge", "Ge", "Ge", "Ge", "Ge", "Ge", "Ge", "Ge", "Ge", "Ge", "Pt", "Pt", "Pt", "Pt", "Pt", "Pt", "Pt", "Pt", "Pt", "Pt", "Zn", "Zn", "Zn", "Zn", "Zn", "Zn", "Zn", "Zn", "Zn", "Zn", "Pt", "Pt", "Pt", "Pt", "Pt", "Pt", "Pt", "Pt", "Pt", "Pt", "Zn", "Zn", "Zn", "Zn", "Zn", "Zn", "Zn", "Zn", "Zn", "Zn", "Pt", "Pt", "Pt", "Pt", "Pt", "Pt", "Pt", "Pt", "Pt", "Pt", "Zn", "Zn", "Zn", "Zn", "Zn", "Zn", "Zn", "Zn", "Zn", "Zn", "Pt", "Pt", "Pt", "Pt", "Pt", "Pt", "Pt", "Pt", "Pt", "Pt"], "cartesian_positions_angstrom": [[-1.203, 7.666, -15.399], [1.216, 4.388, -15.397], [-3.576, 10.881, -15.342], [-4.442, 5.184, -15.339], [-4.008, 8.037, -15.329], [1.672, 7.317, -15.274], [-1.653, 4.735, -15.274], [0.766, 1.617, -15.209], [-4.773, 2.412, -15.213], [-1.996, 2.014, -15.15], [0.004, 6.027, -13.774], [-5.185, 9.671, -13.62], [-2.833, 6.398, -13.626], [-2.412, 9.181, -13.577], [-5.608, 6.888, -13.574], [-6.014, 4.018, -13.507], [0.392, 8.789, -13.408], [-0.384, 3.272, -13.385], [-0.784, 0.411, -13.314], [-3.217, 3.618, -13.309], [1.224, 4.708, -12.085], [-1.21, 7.354, -12.09], [-3.559, 10.707, -12.005], [-4.46, 5.362, -12.012], [-3.881, 2.16, -11.425], [-0.115, 1.85, -11.418], [-6.039, 5.924, -10.053], [-1.972, 10.142, -10.057], [-1.999, 2.008, -9.874], [1.272, 5.896, -9.827], [-1.254, 6.151, -9.836], [-1.968, 4.076, -8.559], [1.974, 7.972, -8.554], [-1.967, 8.119, -8.551], [-6.051, 7.943, -8.541], [-6.016, 4.019, -8.518], [-4.007, 8.029, -7.158], [3.998, 7.987, -7.127], [-3.992, 4.058, -7.126], [-0.001, 3.953, -7.068], [0.004, 8.092, -7.068], [0.021, 10.09, -5.667], [-4.008, 6.044, -5.691], [-4.016, 10.015, -5.692], [-0.02, 1.954, -5.667], [-0.0, 6.022, -5.694], [2.007, 6.02, -4.257], [-2.007, 2.007, -4.257], [-2.007, 6.02, -4.257], [-2.007, 10.033, -4.257], [-6.02, 6.02, -4.257], [2.007, 8.027, -2.838], [-2.007, 4.013, -2.838], [-2.007, 8.027, -2.838], [-6.02, 4.013, -2.838], [-6.02, 8.027, -2.838], [-4.013, 8.027, -1.419], [0.0, 0.0, -1.419], [0.0, 4.013, -1.419], [0.0, 8.027, -1.419], [-4.013, 4.013, -1.419], [-4.013, 10.033, 0.0], [0.0, 2.007, 0.0], [0.0, 6.02, 0.0], [0.0, 10.033, 0.0], [-4.013, 6.02, 0.0], [-2.007, 6.02, 1.419], [-2.007, 10.033, 1.419], [-6.02, 6.02, 1.419], [2.007, 6.02, 1.419], [-2.007, 2.007, 1.419], [-2.007, 8.027, 2.838], [-6.02, 4.013, 2.838], [-6.02, 8.027, 2.838], [2.007, 8.027, 2.838], [-2.007, 4.013, 2.838], [0.0, 4.013, 4.257], [0.0, 8.027, 4.257], [-4.013, 4.013, 4.257], [-4.013, 8.027, 4.257], [0.0, 0.0, 4.257], [0.038, 6.026, 5.72], [-0.072, 10.019, 5.696], [-3.972, 6.026, 5.691], [-4.05, 10.031, 5.692], [-0.0, 2.005, 5.637], [-2.02, 1.969, 7.012], [-6.025, 5.985, 7.047], [-1.963, 6.112, 7.15], [-2.103, 9.99, 7.168], [2.036, 6.009, 7.219], [-2.047, 3.998, 8.374], [-6.053, 4.026, 8.546], [-6.063, 7.877, 8.61], [2.113, 8.114, 8.627], [-2.134, 8.049, 8.744], [-3.987, 3.982, 9.866], [-0.17, 3.629, 9.905], [-0.014, 8.723, 9.941], [-4.209, 7.279, 10.252], [-7.874, 4.339, 10.256], [1.124, 6.2, 10.605], [-3.291, 5.397, 11.735], [-0.814, 2.114, 11.724], [-3.718, 2.45, 11.726], [-6.056, 5.769, 11.827], [-2.481, 10.981, 11.915], [-5.608, 8.545, 11.972], [-0.508, 4.94, 11.978], [2.77, 7.347, 12.066], [-2.782, 8.202, 12.019], [-0.08, 7.74, 12.201], [-2.137, 3.692, 13.579], [-4.854, 4.153, 13.578], [0.762, 3.304, 13.625], [1.606, 9.042, 13.662], [-4.457, 6.919, 13.688], [-4.024, 9.752, 13.702], [-7.61, 4.58, 13.686], [-1.748, 6.493, 13.714], [-1.264, 9.455, 13.742], [1.172, 6.088, 13.793], [-5.656, 8.535, 15.445], [-6.066, 5.74, 15.424], [-2.453, 10.978, 15.466], [-2.864, 8.151, 15.465], [-0.474, 4.913, 15.408], [-0.839, 2.154, 15.393], [2.78, 7.364, 15.412], [-3.283, 5.32, 15.417], [-3.656, 2.548, 15.415], [-0.056, 7.759, 15.385], [-4.064, 9.772, 17.182], [-4.459, 6.934, 17.18], [-4.869, 4.132, 17.192], [-1.239, 9.358, 17.183], [1.144, 6.152, 17.15], [0.751, 3.334, 17.175], [-7.688, 4.559, 17.185], [-1.642, 6.534, 17.158], [-2.06, 3.726, 17.179], [1.556, 8.955, 17.155], [-5.666, 8.555, 18.911], [-6.072, 5.747, 18.929], [-2.458, 10.965, 18.94], [-2.856, 8.15, 18.914], [-0.449, 4.934, 18.919], [-0.856, 2.127, 18.935], [2.756, 7.348, 18.922], [-3.258, 5.343, 18.918], [-3.661, 2.533, 18.933], [-0.048, 7.751, 18.909], [-4.058, 9.749, 20.679], [-4.46, 6.952, 20.659], [-4.871, 4.147, 20.684], [-1.265, 9.356, 20.669], [1.162, 6.134, 20.652], [0.76, 3.339, 20.665], [-7.67, 4.531, 20.679], [-1.654, 6.548, 20.656], [-2.066, 3.749, 20.663], [1.55, 8.95, 20.672], [-5.676, 8.528, 22.441], [-6.048, 5.768, 22.443], [-2.457, 10.96, 22.44], [-2.877, 8.13, 22.441], [-0.451, 4.943, 22.415], [-0.845, 2.144, 22.4], [2.742, 7.328, 22.426], [-3.25, 5.372, 22.438], [-3.651, 2.551, 22.422], [-0.059, 7.738, 22.402]]}}, {"contact_face": "(100)", "contact_strains_percent": [2.2, -0.6], "area_angstrom2": 80.5, "formula": "Ge75Pt40Zn32", "electron_barrier_eV": 0.45, "hole_barrier_eV": 0.2, "interface_energy_J_per_m2": 0.96, "k_mesh": [6, 2, 1], "largest_force_eV_per_angstrom": 0.06, "relaxation_settled": true, "thickest_mixed_layer_angstrom": 0.0, "contact_atoms": 72, "contact_atoms_over_3.6_angstrom_from_the_semiconductors": 46, "structure_from_the_learned_potential": {"lattice_angstrom": [[4.013, 4.013, 0.0], [-12.04, 8.027, 0.0], [-5.026, 5.012, 34.232]], "species": ["Pt", "Pt", "Pt", "Pt", "Pt", "Pt", "Pt", "Pt", "Zn", "Zn", "Zn", "Zn", "Zn", "Zn", "Zn", "Zn", "Pt", "Pt", "Pt", "Pt", "Pt", "Pt", "Pt", "Pt", "Ge", "Ge", "Ge", "Ge", "Ge", "Ge", "Ge", "Ge", "Ge", "Ge", "Ge", "Ge", "Ge", "Ge", "Ge", "Ge", "Ge", "Ge", "Ge", "Ge", "Ge", "Ge", "Ge", "Ge", "Ge", "Ge", "Ge", "Ge", "Ge", "Ge", "Ge", "Ge", "Ge", "Ge", "Ge", "Ge", "Ge", "Ge", "Ge", "Ge", "Ge", "Ge", "Ge", "Ge", "Ge", "Ge", "Ge", "Ge", "Ge", "Ge", "Ge", "Ge", "Ge", "Ge", "Ge", "Ge", "Ge", "Ge", "Ge", "Ge", "Ge", "Ge", "Ge", "Ge", "Ge", "Ge", "Ge", "Ge", "Ge", "Ge", "Ge", "Ge", "Ge", "Ge", "Ge", "Pt", "Pt", "Pt", "Pt", "Pt", "Pt", "Pt", "Pt", "Zn", "Zn", "Zn", "Zn", "Zn", "Zn", "Zn", "Zn", "Pt", "Pt", "Pt", "Pt", "Pt", "Pt", "Pt", "Pt", "Zn", "Zn", "Zn", "Zn", "Zn", "Zn", "Zn", "Zn", "Pt", "Pt", "Pt", "Pt", "Pt", "Pt", "Pt", "Pt", "Zn", "Zn", "Zn", "Zn", "Zn", "Zn", "Zn", "Zn"], "cartesian_positions_angstrom": [[-4.008, 6.022, -14.333], [0.481, 5.543, -14.302], [-8.497, 6.501, -14.314], [-9.029, 11.024, -14.251], [1.015, 1.02, -14.24], [-2.001, 8.027, -14.275], [-1.516, 3.533, -14.24], [-6.498, 8.509, -14.231], [-6.693, 10.786, -12.963], [-1.32, 1.257, -12.964], [-1.8, 5.783, -12.946], [-6.218, 6.26, -12.946], [-3.777, 3.797, -12.812], [-4.238, 8.25, -12.813], [-8.754, 8.695, -12.757], [0.74, 3.352, -12.756], [0.802, 1.15, -11.425], [-8.821, 10.902, -11.432], [-8.35, 6.447, -11.428], [0.33, 5.602, -11.425], [-4.01, 6.024, -11.423], [-2.001, 8.03, -11.393], [-1.587, 3.549, -11.331], [-6.427, 8.5, -11.328], [-6.533, 10.728, -10.257], [-1.481, 1.322, -10.258], [-6.175, 6.172, -10.095], [-1.847, 5.875, -10.093], [2.014, 2.017, -9.522], [-6.097, 8.231, -8.732], [-1.923, 3.809, -8.732], [-2.001, 8.027, -8.714], [2.003, 4.063, -8.258], [-10.022, 7.997, -8.261], [-3.98, 4.011, -7.29], [-4.038, 8.036, -7.294], [-7.93, 7.975, -7.074], [-0.092, 4.072, -7.075], [4.018, 4.018, -6.916], [0.0, 2.07, -5.632], [-8.002, 5.944, -5.703], [-8.025, 9.978, -5.632], [-0.022, 6.102, -5.702], [-4.012, 6.025, -5.784], [-6.02, 10.033, -4.257], [-2.007, 6.02, -4.257], [-6.02, 6.02, -4.257], [2.007, 2.007, -4.257], [-2.007, 2.007, -4.257], [-10.033, 8.027, -2.838], [-2.007, 8.027, -2.838], [-6.02, 8.027, -2.838], [2.007, 4.013, -2.838], [-2.007, 4.013, -2.838], [-4.013, 8.027, -1.419], [0.0, 4.013, -1.419], [-4.013, 4.013, -1.419], [-8.027, 8.027, -1.419], [4.013, 4.013, -1.419], [-8.027, 6.02, 0.0], [0.0, 6.02, 0.0], [-4.013, 6.02, 0.0], [-8.027, 10.033, 0.0], [0.0, 2.007, 0.0], [-2.007, 6.02, 1.419], [2.007, 2.007, 1.419], [-2.007, 2.007, 1.419], [-6.02, 6.02, 1.419], [-6.02, 10.033, 1.419], [-2.007, 8.027, 2.838], [2.007, 4.013, 2.838], [-2.007, 4.013, 2.838], [-6.02, 8.027, 2.838], [-10.033, 8.027, 2.838], [0.0, 4.013, 4.257], [-8.027, 8.027, 4.257], [4.013, 4.013, 4.257], [-4.013, 4.013, 4.257], [-4.013, 8.027, 4.257], [-0.08, 6.043, 5.703], [-7.97, 10.032, 5.632], [-0.063, 2.007, 5.631], [-4.014, 6.019, 5.785], [-7.951, 5.996, 5.705], [-10.038, 10.03, 6.913], [-2.065, 2.1, 7.074], [-5.969, 9.933, 7.076], [-6.028, 6.044, 7.291], [-2.002, 5.988, 7.292], [1.954, 4.016, 8.256], [-10.0, 8.015, 8.257], [-2.01, 8.022, 8.716], [-6.227, 8.102, 8.734], [-1.811, 3.93, 8.732], [4.004, 4.008, 9.516], [-4.17, 8.183, 10.097], [-3.873, 3.852, 10.096], [-8.729, 8.545, 10.256], [0.694, 3.488, 10.263], [-1.541, 3.593, 11.322], [-6.502, 8.437, 11.326], [-2.015, 8.022, 11.39], [-4.021, 6.016, 11.424], [0.418, 5.688, 11.427], [-8.46, 6.344, 11.427], [0.857, 1.199, 11.428], [-8.898, 10.831, 11.427], [-1.347, 1.267, 12.757], [-6.694, 10.762, 12.758], [-1.791, 5.783, 12.808], [-6.246, 6.246, 12.809], [-3.782, 3.806, 12.944], [-4.26, 8.224, 12.945], [-8.784, 8.702, 12.961], [0.746, 3.326, 12.964], [-1.533, 3.524, 14.228], [-6.508, 8.506, 14.239], [-2.014, 8.022, 14.273], [-9.021, 11.035, 14.241], [0.984, 0.99, 14.25], [0.474, 5.538, 14.311], [-8.511, 6.491, 14.302], [-4.018, 6.016, 14.331], [-1.766, 5.768, 15.711], [-4.267, 8.268, 15.738], [-6.771, 10.773, 15.658], [-1.266, 1.255, 15.66], [-3.775, 3.764, 15.734], [-6.268, 6.262, 15.708], [-8.783, 8.775, 15.696], [0.746, 3.254, 15.691], [-2.015, 8.02, 17.13], [-8.532, 6.519, 17.115], [0.997, 0.996, 17.1], [-1.509, 3.504, 17.08], [-4.016, 6.019, 17.16], [-6.526, 8.523, 17.116], [3.008, 3.009, 17.071], [0.493, 5.515, 17.148], [-1.754, 5.758, 18.57], [-4.275, 8.281, 18.575], [-6.782, 10.784, 18.494], [-1.255, 1.246, 18.518], [-3.768, 3.758, 18.539], [-6.274, 6.267, 18.536], [-8.786, 8.783, 18.523], [0.754, 3.25, 18.496]]}, "structure_relaxed_in_r2scan": {"lattice_angstrom": [[4.013, 4.013, 0.0], [-12.04, 8.027, 0.0], [-5.025, 5.005, 34.165]], "species": ["Pt", "Pt", "Pt", "Pt", "Pt", "Pt", "Pt", "Pt", "Zn", "Zn", "Zn", "Zn", "Zn", "Zn", "Zn", "Zn", "Pt", "Pt", "Pt", "Pt", "Pt", "Pt", "Pt", "Pt", "Ge", "Ge", "Ge", "Ge", "Ge", "Ge", "Ge", "Ge", "Ge", "Ge", "Ge", "Ge", "Ge", "Ge", "Ge", "Ge", "Ge", "Ge", "Ge", "Ge", "Ge", "Ge", "Ge", "Ge", "Ge", "Ge", "Ge", "Ge", "Ge", "Ge", "Ge", "Ge", "Ge", "Ge", "Ge", "Ge", "Ge", "Ge", "Ge", "Ge", "Ge", "Ge", "Ge", "Ge", "Ge", "Ge", "Ge", "Ge", "Ge", "Ge", "Ge", "Ge", "Ge", "Ge", "Ge", "Ge", "Ge", "Ge", "Ge", "Ge", "Ge", "Ge", "Ge", "Ge", "Ge", "Ge", "Ge", "Ge", "Ge", "Ge", "Ge", "Ge", "Ge", "Ge", "Ge", "Pt", "Pt", "Pt", "Pt", "Pt", "Pt", "Pt", "Pt", "Zn", "Zn", "Zn", "Zn", "Zn", "Zn", "Zn", "Zn", "Pt", "Pt", "Pt", "Pt", "Pt", "Pt", "Pt", "Pt", "Zn", "Zn", "Zn", "Zn", "Zn", "Zn", "Zn", "Zn", "Pt", "Pt", "Pt", "Pt", "Pt", "Pt", "Pt", "Pt", "Zn", "Zn", "Zn", "Zn", "Zn", "Zn", "Zn", "Zn"], "cartesian_positions_angstrom": [[-4.011, 6.029, -14.306], [0.475, 5.548, -14.272], [-8.496, 6.506, -14.294], [-9.028, 11.027, -14.237], [1.016, 1.025, -14.218], [-2.001, 8.027, -14.242], [-1.516, 3.536, -14.207], [-6.494, 8.506, -14.193], [-6.691, 10.785, -12.964], [-1.323, 1.257, -12.969], [-1.81, 5.781, -12.928], [-6.219, 6.26, -12.932], [-3.776, 3.813, -12.76], [-4.24, 8.247, -12.764], [-8.757, 8.684, -12.732], [0.746, 3.364, -12.715], [0.784, 1.149, -11.4], [-8.807, 10.886, -11.412], [-8.337, 6.441, -11.41], [0.308, 5.616, -11.394], [-4.022, 6.032, -11.396], [-2.0, 8.025, -11.36], [-1.584, 3.506, -11.288], [-6.425, 8.532, -11.28], [-6.53, 10.774, -10.27], [-1.493, 1.264, -10.274], [-6.197, 6.182, -10.095], [-1.853, 5.853, -10.101], [2.016, 2.008, -9.512], [-6.09, 8.217, -8.719], [-1.927, 3.818, -8.722], [-2.006, 8.025, -8.703], [2.004, 4.052, -8.244], [-10.026, 7.989, -8.244], [-3.98, 4.006, -7.289], [-4.042, 8.035, -7.286], [-7.925, 7.967, -7.062], [-0.096, 4.076, -7.063], [4.016, 4.016, -6.895], [0.0, 2.073, -5.627], [-7.998, 5.942, -5.693], [-8.026, 9.972, -5.628], [-0.027, 6.102, -5.693], [-4.012, 6.02, -5.781], [-6.02, 10.033, -4.257], [-2.007, 6.02, -4.257], [-6.02, 6.02, -4.257], [2.007, 2.007, -4.257], [-2.007, 2.007, -4.257], [-10.033, 8.027, -2.838], [-2.007, 8.027, -2.838], [-6.02, 8.027, -2.838], [2.007, 4.013, -2.838], [-2.007, 4.013, -2.838], [-4.013, 8.027, -1.419], [0.0, 4.013, -1.419], [-4.013, 4.013, -1.419], [-8.027, 8.027, -1.419], [4.013, 4.013, -1.419], [-8.027, 6.02, 0.0], [0.0, 6.02, 0.0], [-4.013, 6.02, 0.0], [-8.027, 10.033, 0.0], [0.0, 2.007, 0.0], [-2.007, 6.02, 1.419], [2.007, 2.007, 1.419], [-2.007, 2.007, 1.419], [-6.02, 6.02, 1.419], [-6.02, 10.033, 1.419], [-2.007, 8.027, 2.838], [2.007, 4.013, 2.838], [-2.007, 4.013, 2.838], [-6.02, 8.027, 2.838], [-10.033, 8.027, 2.838], [0.0, 4.013, 4.257], [-8.027, 8.027, 4.257], [4.013, 4.013, 4.257], [-4.013, 4.013, 4.257], [-4.013, 8.027, 4.257], [-0.084, 6.048, 5.696], [-7.965, 10.033, 5.631], [-0.067, 2.007, 5.631], [-4.016, 6.019, 5.782], [-7.949, 5.992, 5.697], [-10.035, 10.031, 6.9], [-2.073, 2.102, 7.069], [-5.962, 9.932, 7.071], [-6.029, 6.048, 7.292], [-2.004, 5.984, 7.292], [1.965, 4.016, 8.257], [-10.001, 8.02, 8.255], [-2.008, 8.023, 8.709], [-6.214, 8.097, 8.732], [-1.808, 3.933, 8.727], [4.009, 4.02, 9.52], [-4.18, 8.18, 10.091], [-3.855, 3.834, 10.076], [-8.743, 8.553, 10.258], [0.693, 3.486, 10.253], [-1.523, 3.609, 11.306], [-6.525, 8.434, 11.313], [-2.01, 8.017, 11.363], [-4.012, 6.005, 11.387], [0.405, 5.703, 11.409], [-8.441, 6.331, 11.397], [0.866, 1.205, 11.423], [-8.907, 10.826, 11.408], [-1.359, 1.272, 12.726], [-6.681, 10.765, 12.72], [-1.8, 5.788, 12.773], [-6.229, 6.243, 12.761], [-3.787, 3.809, 12.938], [-4.261, 8.217, 12.928], [-8.783, 8.703, 12.97], [0.742, 3.332, 12.964], [-1.537, 3.527, 14.203], [-6.507, 8.508, 14.219], [-2.02, 8.028, 14.25], [-9.022, 11.05, 14.223], [0.991, 0.989, 14.244], [0.479, 5.54, 14.3], [-8.506, 6.481, 14.277], [-4.015, 6.017, 14.307], [-1.762, 5.769, 15.68], [-4.27, 8.263, 15.722], [-6.772, 10.77, 15.623], [-1.259, 1.265, 15.637], [-3.779, 3.766, 15.712], [-6.265, 6.267, 15.672], [-8.781, 8.782, 15.678], [0.741, 3.251, 15.668], [-2.019, 8.026, 17.095], [-8.534, 6.521, 17.082], [1.003, 0.992, 17.078], [-1.514, 3.508, 17.053], [-4.012, 6.017, 17.125], [-6.529, 8.526, 17.091], [3.005, 3.017, 17.039], [0.496, 5.513, 17.118], [-1.749, 5.759, 18.534], [-4.277, 8.28, 18.548], [-6.786, 10.783, 18.456], [-1.254, 1.248, 18.491], [-3.769, 3.755, 18.504], [-6.272, 6.266, 18.495], [-8.786, 8.784, 18.501], [0.756, 3.247, 18.458]]}}], "notes_on_the_results": {"notes": ["at hole barriers under 0.02 eV the Fermi level is inside r²SCAN's own valence band, whose holes may hold the barrier up", "the search could add or remove atoms at the chemical potentials given, as if from a reservoir, and the interface energy includes what that gained; had the two crystals been their only source, with pure elements left over, the same cells would give 1.32 J/m², or less if those elements reacted in turn"]}, "run_times": ["structure search with the learned potential PET-MAD, 5 runs (118 to 172 atoms): 618 to 1,128 s each on 16 vCPUs (AMD EPYC).", "r²SCAN relaxation in our DFT code, 4 runs (118 to 172 atoms): 116 to 212 s each on 16 vCPUs (AMD EPYC).", "r²SCAN single point in our DFT code (132 atoms): 1,586 s on 16 vCPUs (AMD EPYC).", "r²SCAN single point in our DFT code, 2 runs (118 to 147 atoms): 156 to 277 s each on 16 vCPUs (AMD EPYC).", "r²SCAN single point in our DFT code (172 atoms): 255 s on 60 vCPUs (AMD EPYC)."]}